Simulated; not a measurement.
{"formula": "PtIrTe6", "space_group": "R-3", "property": "Mössbauer parameters", "of": {"nucleus": "193Ir"}, "method": {"name": "r²SCAN+rVV10", "program": "dft", "known_error": "These runs use's own PAW data, which differ from the ground state's."}, "notes": ["Spin–orbit coupling is left out, which can move the gradients at and beside Pt, Ir and Te. In our tests it moved some heavy elements' by next to nothing, and Bi's in Bi₂Se₃ by over half."], "values": {"sites": {"Ir": {"isomer_shift_mm_per_s": -0.61, "quadrupole_splitting_mm_per_s": -0.52, "Vzz_1e21_V_per_m2": -3.4, "asymmetry": 0, "Vzz_axis": "along c"}}}, "structure": {"cell": {"a": 6.579, "c": 16.162}, "sites": [["Pt", "3a", 0, 0, 0], ["Ir", "3b", 0, 0, 0.5], ["Te", "18f", 0.0055, 0.3029, 0.2499]], "relaxed_in": "r²SCAN+rVV10", "starting_structure": "a calculated one from the Alexandria database"}, "ground_state": {"method": "r²SCAN+rVV10", "program": "dft", "energy_above_hull_meV_per_atom": 85, "magnetic_order": "none"}, "notes_on_the_results": {"notes": ["The parameters are for atoms at rest. Velocities are for the γ ray of 73 keV. The splitting has the sign of eQVzz, for the ground level's tabulated quadrupole moment Q of +751 mb (Stone, IAEA, INDC(NDS)-0833, 2021).", "By Löwdin's projections in the DFT code, Ir's d orbitals hold 8.11 electrons, and dxy + dx²−y² − (dxz + dyz)/2 − dz² is −0.10, with z along the axis of Vzz. These counts move charge from anions to cations, so they compare only between sites with like neighbours, and to about 0.03 electron. A positive imbalance makes Vzz more positive, but uneven p orbitals, which aren't counted, often outweigh it.", "The isomer shift is against Ir metal, from the density at the nucleus by a straight line that is fitted to the measured shifts of 7 sites. So few sites make the known error itself unsure, and five of them are complex ions, which we calculated in salts of our own choice."]}, "run_times": {"this_property": ["r²SCAN+rVV10 single point with electric field gradients (8 atoms, 2,000 k-points): 62 s on 16 vCPUs (Intel Xeon).", "r²SCAN+rVV10 single point with electric field gradients on a coarser k-mesh as a check (8 atoms, 10×10×10 k-mesh): 2.0 min on 4 vCPUs (Intel Xeon).", "r²SCAN+rVV10 single point (8 atoms, 432 k-points): 12 s on 16 vCPUs (Intel Xeon).", "Together these used 28 vCPU-minutes."]}}